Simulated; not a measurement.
{"formula": "DyMoO4Cl", "space_group": "C2/m", "property": "point defect", "of": {"defect": "Cl vacancy"}, "method": {"name": "DD-RSH-CAM supercell at one k-point, with the atoms held where r²SCAN left them after a search in PBEsol, and corrected for its size", "program": "VASP 6.6.1, with our DFT code for the band gap and the permittivities, and pydefect 0.10.1 for the correction", "known_error": "Seven anion vacancies' levels were 0.2 eV from measured ones on average."}, "notes": ["Charges from +1 to −1 were calculated, in a supercell of 56 atoms whose images lie 9.9 Å apart. There, at one mean-value k-point, away from Γ, VASP relaxed five defect structures with PBEsol, and then, with r²SCAN, the best at each charge that the defect held. A relaxation stops, often at its first step in the second functional, once it is predicted to gain under 4 meV more in the first or 8 meV in the second, and that gain is counted. One that runs out of steps may have up to 50 meV left. The size correction (after Kumagai and Oba) uses a static permittivity of 8.2 to 9.9 by axis.", "The remaining notes are on the crystal's structure and ground state.", "Dy is calculated as trivalent, with its 4f electrons held in the core, so their moment and levels are left out. Its PAW file is pslibrary's, regenerated with an added f projector that was set by agreement with VASP.", "The gap in r²SCAN is usually too narrow, but the 4f levels that are left out, above all Pr's and Tb's, can really lie inside a wide gap, and make the real one narrower still."], "caution": "Some of these results are doubtful; see the notes after them.", "structure": {"cell": {"a": 10.223, "b": 7.224, "c": 6.82, "beta": 107.25}, "sites": [["Dy", "4i", 0.2229, 0, 0.1105], ["Mo", "4i", 0.3625, 0, 0.7315], ["O", "4i", 0.2953, 0, 0.4654], ["O", "4i", 0.4584, 0, 0.2007], ["O", "8j", 0.1997, 0.3106, 0.1529], ["Cl", "4i", 0.0092, 0, 0.7636]], "relaxed_in": "r²SCAN", "starting_structure": "a calculated one from the Materials Project"}, "values": {"host_band_gap_eV": 5.23, "stable_charges": [1, 0], "further_charges_may_be_stable": true, "transition_levels": [{"charges": "+1/0", "above_valence_band_eV": 3.71, "below_conduction_band_eV": 1.52}]}, "ground_state": {"method": "r²SCAN", "program": "our DFT code", "energy_above_hull_meV_per_atom": 0, "magnetic_order_without_4f_moments": "none"}, "notes_on_the_results": {"notes": ["VASP then ran DD-RSH-CAM on two of the defect's structures and on the perfect cell, with the atoms held. Those are the states that were stable in r²SCAN or might become so, and the hybrid hasn't tested any other charge. The valence-band top is the perfect cell's highest level, moved by r²SCAN's step from its k-point to the true top, and the gap of 5.2 eV is DD-RSH-CAM's by our DFT code. The 4f electrons of Dy are held in the core, so any band edge, level or trapping that they would bring is left out. DD-RSH-CAM's share of exact exchange falls from 100% at short range to 28% at long range, which is the inverse of the crystal's electronic permittivity, and is half way between at 0.4 Å. Where a band edge is made of d levels whose shell isn't full, DD-RSH-CAM's gap can be far too wide: by 1 to 3 eV in the monoxides from MnO to NiO (Liu et al., 2020, J. Phys.: Condens. Matter 32, 015502). In our tests it is 0.7 eV too wide in TiO₂, whose shell is empty, and in LiCoO₂, whose cobalt has no moment, it is 6.5 eV where HSE06 gives 4.2.", "As the Fermi level rises through the gap, the defect's charge goes from +1 to 0. (+1/0) lies 3.71 eV above the valence-band top and 1.52 eV below the conduction-band bottom. No negative state was found to be stable in the gap (but no starting structure put a second electron into the first one's distortion).", "Counting from the valence-band top, the study from r²SCAN's energies, in HSE06's gap of 3.8 eV, has (+1/0) at 2.51 eV. That puts (+1/0) 1.29 eV below HSE06's conduction-band bottom. That study's energy at a charge of 0 isn't plain r²SCAN's, whose self-interaction tends to spread a carrier. The trapped electron's energy is taken from its orbital, as calculated in the same structure without that carrier.", "At a charge of +1, its 2 nearest Dy (at first 2.70 to 2.75 Å away) move about 0.2 Å outwards, its 5 nearest O (at first 3.04 to 3.26 Å away) move about 0.1 Å inwards, and its nearest Cl (at first 3.29 Å away) moves about 0.55 Å inwards. At a charge of 0, with one unpaired electron and 84% of the atoms' spin on one Mo, its 2 nearest Dy (at first 2.70 to 2.75 Å away) move about 0.15 Å outwards, its 5 nearest O (at first 3.04 to 3.26 Å away) move about 0.15 Å inwards, and its nearest Cl (at first 3.29 Å away) moves about 0.6 Å inwards.", "At a charge of 0, DD-RSH-CAM leaves a force of 0.9 eV/Å, net of any in the perfect cell, on an atom, so that state might gain up to some tenths of an eV by relaxing. With self-interaction taken out, the study in r²SCAN traps an electron 1.29 eV from the conduction-band bottom, at a charge of 0. Methods can differ by half an eV or more on such a carrier, even on one structure."]}, "run_times": {"this_property": ["Our DFT code, r²SCAN DFPT permittivity and Born charges with their ground state (14 atoms, 48 k-points): 77 s on 16 vCPUs (AMD EPYC).", "Our DFT code, RPA@r²SCAN dielectric matrix at one q-point with its ground state (14 atoms, 4 k-points, 1,003 empty bands, 150 eV screening cutoff): 14 s on 16 vCPUs (AMD EPYC).", "Our DFT code, DD-RSH-CAM single point (14 atoms, 48 k-points): 39 s on 16 vCPUs (AMD EPYC).", "Our DFT code, DD-RSH-CAM's screened stand-in single point with band energies (14 atoms, 48 k-points, bands at 5 k-points): 86 s on 16 vCPUs (AMD EPYC).", "Our DFT code, r²SCAN single point (14 atoms, 48 k-points): 18 s on 4 vCPUs (Intel Xeon).", "Our DFT code, HSE06 single point with band energies (14 atoms, 48 k-points, bands at 5 k-points): 2.0 min on 16 vCPUs (Intel Xeon).", "Our DFT code, r²SCAN single point with band energies (14 atoms, 84 k-points, bands at 4 k-points): 22 s on 4 vCPUs (Intel Xeon).", "Our DFT code, r²SCAN DFPT Γ-point phonons, permittivity and Born charges with their ground state (14 atoms, 48 k-points): 9.4 min on 16 vCPUs (Intel Xeon).", "pydefect, finite-size charge corrections, 12 runs: 2 to 3 s each on 4 vCPUs, summing to 26 s.", "Its runs, timed or not, include those on the perfect crystal, and the semilocal search for the defect's structures."]}}